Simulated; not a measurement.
{"formula": "LaAu2InGa", "space_group": "P4/nmm", "property": "orbital make-up of the electronic states", "method": {"name": "r²SCAN, with Löwdin's projections of the states", "program": "our DFT code", "known_error": "In our tests on 61 crystals, our DFT code and VASP agreed within 0.05 eV on a centre and 1 point on a share nine times in ten, but another choice of orbitals often changes a share by 10 to 60% of itself, and typically moves a centre by 0.1 eV, or by 0.3 for an early metal's d and 0.7 for a metal's p."}, "notes": ["Our DFT code projects the states on free atoms' orbitals, made orthogonal by Löwdin's method, and our own script averages over energy, so counts and shares are approximate.", "A shell's centre is the mean energy of the middle 80% of its filled states, over all its element's atoms, and its marks are the means around their 10% and 90% points. Its count includes its share of the bonds, so a formally empty shell has one too.", "Energies are from the Fermi level, and states are counted down to −12 eV, or −17 for La 5d, In 5s, In 5p, Ga 4s and Ga 4p. A shell may have gaps between its marks, so its centre is a mean and needn't be a level. Weight in a distant band can pull a mark far out, and the centre too.", "Densities of states are of both spins, and are converged to about 5%, except beside narrow peaks and in dips. Those at the Fermi level are averaged over about 0.1 eV, so beside a steep edge they take in its tail.", "The rest of the states lies in shells that aren't named, such as most elements' outer s, or in no orbital, as between the atoms. Most metals' empty p shells aren't projected on, so their neighbours' counts and shares take in part of that weight.", "The d shell of La is wide enough to take in part of the neighbours' states, so its weight in the filled states and at the Fermi level can be too high.", "The f shell of La is empty in the free atom, so its count is mixed in from other states, and its weight in the filled states and at the Fermi level depends much on the projection.", "These states are calculated without spin–orbit coupling, which would split Au 5d and In 5p."], "values": {"filled_shells": {"La 5d": {"electrons_per_atom": 2.1, "centre_eV": -2.21, "lower_mark_eV": -6.7, "upper_mark_eV": -0.2}, "La 4f": {"electrons_per_atom": 0.1, "centre_eV": -1.67, "lower_mark_eV": -5.3, "upper_mark_eV": -0.2}, "Au 5d": {"electrons_per_atom": 9.5, "centre_eV": -4.99, "lower_mark_eV": -6.1, "upper_mark_eV": -3.7}, "In 5s": {"electrons_per_atom": 1.3, "centre_eV": -5.86, "lower_mark_eV": -8.1, "upper_mark_eV": -1.5}, "In 5p": {"electrons_per_atom": 2.3, "centre_eV": -2.72, "lower_mark_eV": -6.0, "upper_mark_eV": -0.3}, "Ga 4s": {"electrons_per_atom": 1.2, "centre_eV": -6.52, "lower_mark_eV": -9.2, "upper_mark_eV": -2.1}, "Ga 4p": {"electrons_per_atom": 2.3, "centre_eV": -3.08, "lower_mark_eV": -7.1, "upper_mark_eV": -0.5}}, "states_at_the_fermi_level_per_eV_per_atom": 0.56, "mean_states_per_eV_per_atom_in_ranges_from_the_fermi_level": {"−1.5 to 0 eV": 0.52, "−0.3 to 0 eV": 0.51, "0 to 0.3 eV": 0.51, "0 to 1.5 eV": 0.41}, "shares_at_the_fermi_level_percent": {"La 5d": 39, "In 5p": 24, "Ga 4p": 14, "Au 5d": 8, "La 4f": 4, "Ga 4s": 2, "In 5s": 2, "the rest": 7}, "states_at_the_fermi_level_per_eV_per_atom_of_its_element": {"La 5d": 1.08, "La 4f": 0.12, "Au 5d": 0.12, "In 5s": 0.045, "In 5p": 0.67, "Ga 4s": 0.064, "Ga 4p": 0.39}}, "structure": {"origin_choice": 2, "cell": {"a": 4.587, "c": 10.743}, "sites": [["La", "2c", 0.25, 0.25, 0.2644], ["Au", "2a", 0.75, 0.25, 0], ["Au", "2c", 0.25, 0.25, 0.6129], ["In", "2c", 0.25, 0.25, 0.8617], ["Ga", "2b", 0.75, 0.25, 0.5]], "relaxed_in": "r²SCAN", "starting_structure": "a calculated one from the Open Quantum Materials Database"}, "ground_state": {"method": "r²SCAN", "program": "our DFT code", "energy_above_hull_meV_per_atom": 39, "magnetic_order": "none"}, "notes_on_the_results": {"notes": ["Within 1.5 eV of the Fermi level the density of states, per eV and atom and averaged over about 0.1 eV, is highest (0.70) at the upper end of that range. Within 1.5 eV of the Fermi level it is lowest (0.31) at +1.15 eV."]}, "run_times": {"this_property": ["Our DFT code, r²SCAN single point with density of states (10 atoms, 256 k-points, 1,176-point k-mesh for the density of states): 18 s on 16 vCPUs (AMD EPYC)."]}}